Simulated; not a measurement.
{"formula": "La3Ga5NbO14", "space_group": "C2", "property": "infrared spectrum", "method": {"name": "r²SCAN, from the harmonic vibrations at Γ and the Born charges, with those charges from Berry phases, and with the electronic permittivity in HSE06", "program": "dft", "known_error": "In our tests of r²SCAN on 200 measured infrared and Raman lines of 41 crystals, half of the frequencies were within 1.6% and nine in ten within 7%, soft ones worst, but no intensity was compared with a measurement; none of those tests was on a magnet."}, "notes": ["In our tests HSE06's electronic permittivity was 5% below the measured one in MnO, and 7 to 25% below PBEsol+U's in four oxides.", "By symmetry, the optical modes are 32A + 34B, seen in both Raman and infrared spectra.", "Only a few kinds of bond are examined in naming a mode's motion, so it may also stretch others.", "The lines are at their harmonic, transverse frequencies. Stability away from Γ wasn't calculated. Intensities are areas, averaged over directions and for a mole of the formula as it's written. A relative one has the largest as 100. Brackets give the direction of the field that is absorbed. Only the main shares of the kinetic energy are given.", "The remaining notes are on the crystal's structure and ground state.", "r²SCAN can choose the wrong magnetic order, or give one to a crystal that really has none."], "caution": "Some of these results are doubtful; see the notes after them.", "values": {"infrared_active_lines": 66, "strongest_line_cm-1": 500, "its_intensity_km_per_mol": 1486, "total_intensity_km_per_mol": 17398, "highest_polar_longitudinal_frequency_cm-1": 746, "lines": [{"frequency_cm-1": 35, "symmetry": "B (⊥ b)", "relative_intensity": 24, "raman_active": true, "kinetic_energy": "O 63%, La 27%"}, {"frequency_cm-1": 66, "symmetry": "B (⊥ b)", "relative_intensity": 7, "raman_active": true, "kinetic_energy": "Ga 48%, O 44%"}, {"frequency_cm-1": 75, "symmetry": "A (∥ b)", "relative_intensity": 2, "raman_active": true, "kinetic_energy": "Ga 47%, La 28%, O 22%"}, {"frequency_cm-1": 91, "symmetry": "B (⊥ b)", "relative_intensity": 0, "raman_active": true, "kinetic_energy": "La 70%"}, {"frequency_cm-1": 92, "symmetry": "A (∥ b)", "relative_intensity": 12, "raman_active": true, "kinetic_energy": "La 77%"}, {"frequency_cm-1": 96, "symmetry": "B (⊥ b)", "relative_intensity": 14, "raman_active": true, "kinetic_energy": "La 64%, O 19%"}, {"frequency_cm-1": 104, "symmetry": "B (⊥ b)", "relative_intensity": 14, "raman_active": true, "kinetic_energy": "La 45%, Ga 28%, O 24%"}, {"frequency_cm-1": 108, "symmetry": "A (∥ b)", "relative_intensity": 2, "raman_active": true, "kinetic_energy": "La 66%, Ga 18%"}, {"frequency_cm-1": 117, "symmetry": "A (∥ b)", "relative_intensity": 8, "raman_active": true, "kinetic_energy": "La 70%, Ga 17%"}, {"frequency_cm-1": 119, "symmetry": "B (⊥ b)", "relative_intensity": 3, "raman_active": true, "kinetic_energy": "Ga 40%, O 25%, Nb 20%"}, {"frequency_cm-1": 121, "symmetry": "A (∥ b)", "relative_intensity": 2, "raman_active": true, "kinetic_energy": "Ga 53%, La 31%, O 16%"}, {"frequency_cm-1": 142, "symmetry": "B (⊥ b)", "relative_intensity": 1, "raman_active": true, "kinetic_energy": "La 72%, Ga 22%"}, {"frequency_cm-1": 150, "symmetry": "B (⊥ b)", "relative_intensity": 9, "raman_active": true, "kinetic_energy": "Ga 37%, O 36%, Nb 15%"}, {"frequency_cm-1": 153, "symmetry": "A (∥ b)", "relative_intensity": 31, "raman_active": true, "kinetic_energy": "O 43%, Ga 31%, La 25%"}, {"frequency_cm-1": 168, "symmetry": "B (⊥ b)", "relative_intensity": 23, "raman_active": true, "kinetic_energy": "O 59%, Ga 22%, La 16%"}, {"frequency_cm-1": 173, "symmetry": "A (∥ b)", "relative_intensity": 0, "raman_active": true, "kinetic_energy": "Ga 41%, O 36%, Nb 19%"}, {"frequency_cm-1": 179, "symmetry": "B (⊥ b)", "relative_intensity": 9, "raman_active": true, "kinetic_energy": "O 44%, Ga 43%"}, {"frequency_cm-1": 179, "symmetry": "A (∥ b)", "relative_intensity": 9, "raman_active": true, "kinetic_energy": "Ga 55%, O 38%"}, {"frequency_cm-1": 185, "symmetry": "A (∥ b)", "relative_intensity": 0, "raman_active": true, "kinetic_energy": "O 33%, La 25%, Ga 24%"}, {"frequency_cm-1": 192, "symmetry": "B (⊥ b)", "relative_intensity": 2, "raman_active": true, "kinetic_energy": "Ga 42%, O 30%, La 20%"}, {"frequency_cm-1": 207, "symmetry": "A (∥ b)", "relative_intensity": 0, "raman_active": true, "kinetic_energy": "Ga 49%, O 42%"}, {"frequency_cm-1": 207, "symmetry": "B (⊥ b)", "relative_intensity": 3, "raman_active": true, "kinetic_energy": "Ga 37%, O 32%, La 23%"}, {"frequency_cm-1": 222, "symmetry": "B (⊥ b)", "relative_intensity": 5, "raman_active": true, "kinetic_energy": "Ga 44%, O 43%"}, {"frequency_cm-1": 227, "symmetry": "A (∥ b)", "relative_intensity": 6, "raman_active": true, "kinetic_energy": "Ga 50%, O 46%"}, {"frequency_cm-1": 233, "symmetry": "A (∥ b)", "relative_intensity": 22, "raman_active": true, "kinetic_energy": "O 82%, Ga 15%"}, {"frequency_cm-1": 237, "symmetry": "B (⊥ b)", "relative_intensity": 76, "raman_active": true, "kinetic_energy": "O 61%, Ga 38%"}, {"frequency_cm-1": 246, "symmetry": "A (∥ b)", "relative_intensity": 20, "raman_active": true, "kinetic_energy": "O 71%, Ga 27%"}, {"frequency_cm-1": 260, "symmetry": "B (⊥ b)", "relative_intensity": 4, "raman_active": true, "kinetic_energy": "Ga 45%, O 33%, Nb 19%"}, {"frequency_cm-1": 261, "symmetry": "A (∥ b)", "relative_intensity": 1, "raman_active": true, "kinetic_energy": "O 54%, Ga 37%"}, {"frequency_cm-1": 270, "symmetry": "B (⊥ b)", "relative_intensity": 3, "raman_active": true, "kinetic_energy": "O 42%, Ga 36%, La 15%"}, {"frequency_cm-1": 272, "symmetry": "A (∥ b)", "relative_intensity": 11, "raman_active": true, "kinetic_energy": "O 62%, Ga 31%"}, {"frequency_cm-1": 282, "symmetry": "B (⊥ b)", "relative_intensity": 3, "raman_active": true, "kinetic_energy": "O 58%, Ga 35%"}, {"frequency_cm-1": 303, "symmetry": "A (∥ b)", "relative_intensity": 31, "raman_active": true, "kinetic_energy": "O 75%, Ga 21%"}, {"frequency_cm-1": 305, "symmetry": "B (⊥ b)", "relative_intensity": 14, "raman_active": true, "kinetic_energy": "O 82%"}, {"frequency_cm-1": 311, "symmetry": "B (⊥ b)", "relative_intensity": 25, "raman_active": true, "kinetic_energy": "O 75%, Ga 15%"}, {"frequency_cm-1": 312, "symmetry": "A (∥ b)", "relative_intensity": 9, "raman_active": true, "kinetic_energy": "O 89%"}, {"frequency_cm-1": 338, "symmetry": "B (⊥ b)", "relative_intensity": 25, "raman_active": true, "kinetic_energy": "O 41%, Nb 32%, Ga 24%"}, {"frequency_cm-1": 345, "symmetry": "A (∥ b)", "relative_intensity": 16, "raman_active": true, "kinetic_energy": "O 78%, Ga 18%"}, {"frequency_cm-1": 349, "symmetry": "B (⊥ b)", "relative_intensity": 35, "raman_active": true, "kinetic_energy": "O 89%"}, {"frequency_cm-1": 349, "symmetry": "A (∥ b)", "relative_intensity": 29, "raman_active": true, "kinetic_energy": "O 85%"}, {"frequency_cm-1": 394, "symmetry": "A (∥ b)", "relative_intensity": 8, "raman_active": true, "kinetic_energy": "O 93%"}, {"frequency_cm-1": 432, "symmetry": "B (⊥ b)", "relative_intensity": 39, "raman_active": true, "kinetic_energy": "O 91%"}, {"frequency_cm-1": 444, "symmetry": "B (⊥ b)", "relative_intensity": 46, "raman_active": true, "kinetic_energy": "O 89%"}, {"frequency_cm-1": 456, "symmetry": "A (∥ b)", "relative_intensity": 6, "raman_active": true, "kinetic_energy": "O 83%, Ga 16%", "motion": "stretches Ga–O"}, {"frequency_cm-1": 468, "symmetry": "B (⊥ b)", "relative_intensity": 49, "raman_active": true, "kinetic_energy": "O 80%, Ga 18%", "motion": "stretches Ga–O"}, {"frequency_cm-1": 490, "symmetry": "B (⊥ b)", "relative_intensity": 24, "raman_active": true, "kinetic_energy": "O 90%"}, {"frequency_cm-1": 493, "symmetry": "A (∥ b)", "relative_intensity": 36, "raman_active": true, "kinetic_energy": "O 83%, Ga 16%", "motion": "stretches Ga–O"}, {"frequency_cm-1": 500, "symmetry": "B (⊥ b)", "relative_intensity": 100, "raman_active": true, "kinetic_energy": "O 77%, Ga 21%", "motion": "stretches Ga–O"}, {"frequency_cm-1": 505, "symmetry": "A (∥ b)", "relative_intensity": 5, "raman_active": true, "kinetic_energy": "O 83%, Ga 17%", "motion": "stretches Ga–O"}, {"frequency_cm-1": 539, "symmetry": "B (⊥ b)", "relative_intensity": 16, "raman_active": true, "kinetic_energy": "O 85%"}, {"frequency_cm-1": 546, "symmetry": "A (∥ b)", "relative_intensity": 40, "raman_active": true, "kinetic_energy": "O 87%"}, {"frequency_cm-1": 555, "symmetry": "B (⊥ b)", "relative_intensity": 85, "raman_active": true, "kinetic_energy": "O 90%", "motion": "stretches Ga–O"}, {"frequency_cm-1": 562, "symmetry": "A (∥ b)", "relative_intensity": 0, "raman_active": true, "kinetic_energy": "O 95%"}, {"frequency_cm-1": 595, "symmetry": "A (∥ b)", "relative_intensity": 20, "raman_active": true, "kinetic_energy": "O 93%", "motion": "stretches Ga–O"}, {"frequency_cm-1": 606, "symmetry": "B (⊥ b)", "relative_intensity": 41, "raman_active": true, "kinetic_energy": "O 89%", "motion": "stretches Ga–O"}, {"frequency_cm-1": 627, "symmetry": "A (∥ b)", "relative_intensity": 6, "raman_active": true, "kinetic_energy": "O 90%", "motion": "stretches Ga–O"}, {"frequency_cm-1": 632, "symmetry": "B (⊥ b)", "relative_intensity": 63, "raman_active": true, "kinetic_energy": "O 90%", "motion": "stretches Ga–O"}, {"frequency_cm-1": 649, "symmetry": "B (⊥ b)", "relative_intensity": 40, "raman_active": true, "kinetic_energy": "O 90%", "motion": "stretches Ga–O"}, {"frequency_cm-1": 653, "symmetry": "A (∥ b)", "relative_intensity": 7, "raman_active": true, "kinetic_energy": "O 90%", "motion": "stretches Ga–O"}, {"frequency_cm-1": 657, "symmetry": "A (∥ b)", "relative_intensity": 12, "raman_active": true, "kinetic_energy": "O 92%", "motion": "stretches Ga–O"}, {"frequency_cm-1": 663, "symmetry": "B (⊥ b)", "relative_intensity": 0, "raman_active": true, "kinetic_energy": "O 90%", "motion": "stretches Ga–O"}, {"frequency_cm-1": 682, "symmetry": "A (∥ b)", "relative_intensity": 6, "raman_active": true, "kinetic_energy": "O 97%", "motion": "stretches Ga–O"}, {"frequency_cm-1": 701, "symmetry": "B (⊥ b)", "relative_intensity": 5, "raman_active": true, "kinetic_energy": "O 93%", "motion": "stretches Ga–O"}, {"frequency_cm-1": 709, "symmetry": "A (∥ b)", "relative_intensity": 4, "raman_active": true, "kinetic_energy": "O 95%", "motion": "stretches Ga–O"}, {"frequency_cm-1": 732, "symmetry": "B (⊥ b)", "relative_intensity": 2, "raman_active": true, "kinetic_energy": "O 94%", "motion": "stretches Ga–O"}, {"frequency_cm-1": 746, "symmetry": "A (∥ b)", "relative_intensity": 0, "raman_active": true, "kinetic_energy": "O 95%", "motion": "stretches Ga–O"}]}, "structure": {"cell": {"a": 14.369, "b": 8.181, "c": 5.2, "beta": 90.91}, "sites": [["La", "2a", 0, 0, 0], ["La", "4c", 0.2134, 0.3644, 0.9863], ["Ga", "2b", 0, 0.3339, 0.5], ["Ga", "4c", 0.1237, 0.6884, 0.5052], ["Ga", "4c", 0.1636, 0.0756, 0.4686], ["Nb", "2a", 0, 0.5877, 0], ["O", "4c", 0.0434, 0.7634, 0.7536], ["O", "4c", 0.0704, 0.1931, 0.3007], ["O", "4c", 0.0766, 0.4423, 0.7298], ["O", "4c", 0.1128, 0.5493, 0.2205], ["O", "4c", 0.1544, 0.8751, 0.3071], ["O", "4c", 0.1662, 0.0811, 0.8163], ["O", "4c", 0.2332, 0.6593, 0.6954]], "relaxed_in": "r²SCAN", "starting_structure": "a calculated one from the Materials Project"}, "ground_state": {"method": "r²SCAN", "program": "dft", "energy_above_hull_meV_per_atom": 44, "magnetic_order": "ferromagnetic", "kind_of_order_is_decided_in_this_method": false}, "notes_on_the_results": {"notes": ["The second strongest line, at 555 cm⁻¹, is 85% as strong as the strongest, so a small error could make them change places.", "The Born charges, as means over directions and each element's atoms, are 4.20 for La, 2.93 for Ga, 4.33 for Nb and −2.26 for O. A line's dipole needn't follow from the mean Born charges, since their principal values run from 2.45 to 3.65 for Ga, from 3.03 to 5.90 for Nb and from −3.62 to −1.38 for O.", "The polar mode at 35 cm⁻¹ is so soft that a small error in the forces would move it far.", "In this method a strain lowers the structure's energy, so it is mechanically unstable, and these values are for it undistorted.", "The remaining notes are on the crystal's structure and ground state.", "The crystal's relaxation began in space group P321 with 23 atoms in the primitive cell, and didn't keep that symmetry.", "The magnetic order is undecided, since the lowest states are too close to rank with confidence.", "The gap depends on the order: in r²SCAN and on the same k-points, another state, with opposed spins and no net moment, has a gap that is 0.08 eV wider.", "Without a U, the gap in r²SCAN of a compound with moments on an open d shell can be several times too narrow."]}, "run_times": {"this_property": ["r²SCAN finite-difference Γ-point phonons with their ground state, 2 runs (23 atoms, spin-polarised): 50 min (72 k-points) and 2.7 h (300 k-points) on 16 vCPUs (Intel Xeon).", "r²SCAN single point with Berry-phase polarisation, 70 runs (23 atoms, 175 k-points, spin-polarised): 48 s to 4.1 min each on 16 vCPUs, summing to 2.3 h.", "HSE06 single point (23 atoms, 24 k-points, spin-polarised): 1.8 min on 16 vCPUs (Intel Xeon).", "HSE06 DFPT permittivity and Born charges with their ground state (23 atoms, 24 k-points, further k-points of its own for the field's response, spin-polarised): 30 min on 32 vCPUs (Intel Xeon).", "Together these used 109 vCPU-hours."]}}